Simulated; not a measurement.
{"formula": "Ru2GeP", "space_group": "P2_1/c", "property": "Bader charges", "method": {"name": "r²SCAN, with Bader's analysis of the density", "program": "our DFT code", "known_error": "In our tests on over 100 crystals, our DFT code's and VASP's mean charges of an element differed by 0.01 e in the median, and by about 0.3 e at most, in perchlorates, where our DFT code's match a calculation with all the electrons."}, "notes": ["Sites are numbered by element in the order of the structure's list, and are given only where an element's atoms differ by 0.05 e or more.", "A Bader charge is not an oxidation state: in a salt it's usually smaller, and in an alloy it also counts how the atoms share the space.", "Our own script averages the atoms' charges, and gives any maximum of the density on a bond between two like atoms of a non-metal or metalloid to those atoms.", "Electrons between the atoms, as in an electride, count as an atom's unless the density has a maximum there."], "values": {"mean_charges_e": {"Ru": -0.05, "Ge": 0.29, "P": -0.18}, "charges_of_unlike_sites_e": {"Ru1": 0.03, "Ru2": -0.14}, "mean_basin_volumes_Å3": {"Ru": 14.7, "Ge": 13.5, "P": 13.0}}, "structure": {"cell": {"a": 6.249, "b": 6.284, "c": 5.704, "beta": 90.06}, "sites": [["Ru", "4e", 0.1005, 0.2061, 0.491], ["Ru", "4e", 0.3521, 0.6985, 0.011], ["Ge", "4e", 0.3769, 0.0662, 0.1877], ["P", "4e", 0.1275, 0.5542, 0.3055]], "relaxed_in": "r²SCAN", "starting_structure": "a calculated one from the Alexandria database"}, "ground_state": {"method": "r²SCAN", "program": "our DFT code", "energy_above_hull_meV_per_atom": 0, "magnetic_order": "none"}, "run_times": {"this_property": ["Our DFT code, r²SCAN single point with Bader charges (16 atoms, 384 k-points): 29 s on 16 vCPUs (AMD EPYC)."]}}